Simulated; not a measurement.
{"property": "core-level binding energies and their shifts (XPS)", "surface": "bare Co(0001)", "species": "What this step leaves on the surface.", "step": "Further dissociation, on bare Co(0001): first MoCl₅ dissociates at its bond to Cl; then the fragment gives Cl to the face; and in this step the fragment gives Cl to the face", "equation": "MoCl₃* → MoCl₂* + Cl*", "notation": "A star marks what is bound to the surface.", "molecules": ["MoCl₅, molybdenum pentachloride"], "structure_from": "r²SCAN+rVV10 in our DFT code relaxed it, after a search with a learned potential. In that functional the step's energy is -0.45 eV, where a negative one is downhill. That doesn't show that the step occurs, and the product may have lower forms.", "series": ["Core levels after a step on several surfaces: first MoCl₅ dissociates at its bond to Cl; then the fragment gives Cl to the face; and in this step the fragment gives Cl to the face, changing the surface", "Core levels after a step on bare Co(0001): MoCl₅ loses one Cl after another, the first as it arrives from the gas, changing the number of ligands already lost"], "slab": "The slab was cut from the bulk crystal, with 4 atomic layers. The lowest 2 are held at the bulk's places. Here its cell has 64 Co, Mo and 5 Cl in all, on 0.84 nm², which makes 1.19 of the added species per nm².", "definition": "A binding energy is the energy that takes one electron out of that atom's core shell, with the other electrons relaxed and the nuclei held, as in the main line of an X-ray photoelectron spectrum (XPS). It counts from the Fermi level. For a shift from a gas, the clean face's work function is added. A shift is this line less the other, so that a positive one is a higher binding energy. Its initial-state part is the change in the depth of the shell's Kohn–Sham level without a hole, and its final-state part is the rest, which is negative where the hole is better screened. Satellites, multiplets and vibrations are left out.", "method": "Plane-wave PAW DFT in VASP 6.6.1, in r²SCAN, RPBE and PBEsol, all on that one structure, with a cutoff of 450 eV, real-space projectors, Gaussian smearing of 0.15 eV, a shifted 3×3 mesh, and the Coulomb kernel cut off across the vacuum. The PAW files are Co, Mo_sv and Cl_GW. Each energy is the difference of two self-consistent total energies, with and without the hole (ΔSCF). The hole is spherical and has no spin, and the rest of the core is frozen. The runs are spin-polarised, with a free moment. The electron goes to the Fermi level. Our own classical correction, for a charge and its mirror image with the calculated dipole, takes out the repulsion of the hole's periodic images. Charges are Bader's, from critic2, and count the hole's own. They're only a rough guide to a shift, since a hole makes its atom's basin swell, and the border between two atoms of one element moves easily. So a species' gain of Bader electrons overstates what the hole draws from the slab, most of all where its atom is bonded to the surface. A bond here is a distance within about 0.4 Å of the sum of two covalent radii.", "scale": "The calculation gives only differences, so each functional is made to match one measured line of each element, which no shift depends on: Mo 3d5/2 at 227.9 eV from the Fermi level in molybdenum (as given by the X-Ray Data Booklet); Cl 2p3/2 at 207.39 eV in HCl gas (as given by Beach, 1985); Co 2p3/2 at 778.06 eV from the Fermi level in CoTe₂ (as given by Shelke et al., 2025).", "known_errors": "Our lab check was on faces of metals, clean and with atoms or small molecules. r²SCAN missed 19 measured shifts of the substrate's own top atoms by 0.07 eV on average, or 20% of their mean size (RPBE by 0.06 eV and PBEsol by 0.06 eV), and by 0.1 at most, and had the right sign in 15 of the 15 of 0.2 eV or more. It missed 34 binding energies by 0.20 eV on average, or 0.05% (RPBE by 0.26 eV and PBEsol by 0.27 eV), and by 0.7 at most. In a change of those from one species or surface to another it missed by 0.29 eV, or 23% of the changes' mean size. That met our own marks. It had no case like this one, with such a species on this sort of substrate, so these values' errors may be larger. A transition metal's own line in a compound is less sure: r²SCAN missed 6 measured shifts of Ti, Cr, Fe and Co between gases by 0.45 eV on average, or 18% (HSE06 by 0.30 eV). The scale of Mo and Co is set in a metallic crystal, and carries over to other materials less well. On such scales r²SCAN's binding energies of gases were off from measurements by -0.1 to +0.1 eV for Sn, -1.2 to -0.3 eV for Ti, -1.1 to -0.3 eV for Cr, +0.3 to +0.4 eV for Fe and +0.2 to +0.9 eV for Co (at most 0.3%), and no other element was tested. A distance between such a line and another element's has that error too, and shifts between like compounds should be surer. On the molecules by which we chose the PAW files, r²SCAN's shifts differed on average from those of all-electron PySCF, whose whole core relaxes, by 0.17 eV for Mo (3%; 4 molecules; 0.04 eV in the final-state part alone), 0.09 eV for Cl (3%; 7 molecules; 0.03 eV in the final-state part alone) and 0.04 eV for Co (5%; 2 molecules; 0.17 eV in the final-state part alone). In tests on Al, Cu or Ru, a line moved by 0.02 eV on average and 0.07 at most with the holes twice as far apart, at the same coverage (6 holes, in PBEsol); by 0.01 eV on average and 0.02 at most with a finer k-mesh (6 holes, in PBEsol); by 0.04 eV on average and 0.14 at most with a cutoff of 600 eV and exact projectors (6 holes, in r²SCAN). At the top of a tall species the holes' distance moved one by 0.11 eV. No thicker slab of a metal was tested. No shift of a surface species from a free molecule was checked against measurements, and such a one also has the error of the face's vacuum level. The lines are for this coverage, and include the field of the species in the other cells. In three PBEsol tests outside metals, a quarter of the coverage moved a line by 0.14 to 0.37 eV, or 14 to 27% of the species' change to the vacuum level. A line also depends on its structure: bonds 0.02 Å shorter moved one molecule's Hf 4f by 0.22 eV.", "substrate": {"about": "Its own lines are of a hole in a supercell of 36 atoms of the bulk crystal, at the slab's calculated lattice. The scales' crystals have lattices of their own, so even a pure metal's line can differ a little from the one that sets its scale.", "binding_energy_eV": {"Co 2p3/2": {"r²SCAN": 778.42, "RPBE": 778.29, "PBEsol": 778.35}}, "clean_face's_work_function_eV": {"r²SCAN": 5.01, "RPBE": 4.78, "PBEsol": 5.1}, "work_function_with_the_species_in_r²SCAN_eV": 4.92}, "lines": [{"line": "Mo 3d5/2", "atom": "Mo1", "which_is": "Mo in Cl2Mo, bonded to 2 Cl, and to 4 Co of the surface", "atoms_like_it_with_itself": 1, "bond_lengths_ang": {"Cl": [2.3, 2.3], "surface Co": [2.21, 2.26, 2.76, 2.78]}, "height_over_the_clean_face's_outermost_heavy_atom_ang": 1.8, "doubt": "The atom has a moment, so its measured line is split by the hole's spin, and this is only about the mean of those parts. In r²SCAN the moments change much with the hole, so that value may include a change of magnetic state.", "binding_energy_eV": {"r²SCAN": 227.78, "RPBE": 228.02, "PBEsol": 228.12}, "shifts": [{"from": "free Mo(CO)6's Mo bonded to 6 C", "eV": {"r²SCAN": -2.05, "RPBE": -1.91, "PBEsol": -1.57}, "initial-state_part_in_r²SCAN_eV": 1.6, "final-state_part_in_r²SCAN_eV": -3.65}], "in_r²SCAN": {"bader_charge_without_and_with_the_hole_e": [0.98, 0.59], "species'_gain_of_bader_electrons_with_the_hole": 1.3, "moment_without_and_with_the_hole_muB": [-0.45, 1.4], "correction_for_the_hole's_images_already_included_eV": 0.0}}, {"line": "Cl 2p3/2", "atom": "Cl2", "which_is": "Cl, bonded to 3 Co of the surface", "atoms_like_it_with_itself": 3, "bond_lengths_ang": {"surface Co": [2.34, 2.34, 2.34]}, "height_over_the_clean_face's_outermost_heavy_atom_ang": 1.9, "binding_energy_eV": {"r²SCAN": 198.59, "RPBE": 198.61, "PBEsol": 198.64}, "shifts": [{"from": "free HCl's Cl bonded to H", "eV": {"r²SCAN": -3.79, "RPBE": -4.0, "PBEsol": -3.65}, "initial-state_part_in_r²SCAN_eV": 0.56, "final-state_part_in_r²SCAN_eV": -4.35}], "in_r²SCAN": {"bader_charge_without_and_with_the_hole_e": [-0.54, -0.04], "species'_gain_of_bader_electrons_with_the_hole": 0.61, "correction_for_the_hole's_images_already_included_eV": -0.01}}, {"line": "Cl 2p3/2", "atom": "Cl3", "which_is": "Cl in Cl2Mo, bonded to Mo, and to Co of the surface", "atoms_like_it_with_itself": 2, "bond_lengths_ang": {"Mo": [2.3], "surface Co": [2.63]}, "height_over_the_clean_face's_outermost_heavy_atom_ang": 2.7, "binding_energy_eV": {"r²SCAN": 198.59, "RPBE": 198.65, "PBEsol": 198.68}, "shifts": [{"from": "free HCl's Cl bonded to H", "eV": {"r²SCAN": -3.78, "RPBE": -3.96, "PBEsol": -3.61}, "initial-state_part_in_r²SCAN_eV": 0.45, "final-state_part_in_r²SCAN_eV": -4.23}], "in_r²SCAN": {"bader_charge_without_and_with_the_hole_e": [-0.54, -0.01], "species'_gain_of_bader_electrons_with_the_hole": 0.81, "range_of_the_like_atoms'_initial-state_shifts_from_this_one_eV": [0.0, 0.11], "correction_for_the_hole's_images_already_included_eV": -0.03}}, {"line": "Co 2p3/2", "atom": "Co4", "which_is": "surface Co bonded to 9 Co, and to Cl and Mo of the species", "atoms_like_it_with_itself": 2, "bond_lengths_ang": {"Co": "2.41 to 2.53", "species Cl": [2.55], "species Mo": [2.78]}, "height_over_the_clean_face's_outermost_heavy_atom_ang": 0.1, "doubt": "The atom has a moment, so its measured line is split by the hole's spin, and this is only about the mean of those parts.", "binding_energy_eV": {"r²SCAN": 778.32, "RPBE": 778.14, "PBEsol": 778.19}, "shifts": [{"from": "the substrate's own line", "eV": {"r²SCAN": -0.09, "RPBE": -0.16, "PBEsol": -0.16}, "initial-state_part_in_r²SCAN_eV": -0.12, "final-state_part_in_r²SCAN_eV": 0.03}], "in_r²SCAN": {"bader_charge_without_and_with_the_hole_e": [0.09, -0.03], "moment_without_and_with_the_hole_muB": [1.83, 0.5], "correction_for_the_hole's_images_already_included_eV": 0.0}}, {"line": "Co 2p3/2", "atom": "Co5", "which_is": "surface Co bonded to 9 Co, and to Cl of the species", "atoms_like_it_with_itself": 9, "bond_lengths_ang": {"Co": "2.40 to 2.52", "species Cl": [2.34]}, "height_over_the_clean_face's_outermost_heavy_atom_ang": 0.0, "doubt": "The atom has a moment, so its measured line is split by the hole's spin, and this is only about the mean of those parts.", "binding_energy_eV": {"r²SCAN": 778.23, "RPBE": 778.05, "PBEsol": 778.11}, "shifts": [{"from": "the substrate's own line", "eV": {"r²SCAN": -0.18, "RPBE": -0.24, "PBEsol": -0.24}, "initial-state_part_in_r²SCAN_eV": -0.12, "final-state_part_in_r²SCAN_eV": -0.06}], "in_r²SCAN": {"bader_charge_without_and_with_the_hole_e": [0.16, 0.02], "moment_without_and_with_the_hole_muB": [1.89, 0.53], "range_of_the_like_atoms'_initial-state_shifts_from_this_one_eV": [-0.07, 0.04], "correction_for_the_hole's_images_already_included_eV": 0.0}}, {"line": "Co 2p3/2", "atom": "Co6", "which_is": "surface Co bonded to 9 Co, and to Mo of the species", "atoms_like_it_with_itself": 2, "bond_lengths_ang": {"Co": "2.38 to 2.57", "species Mo": [2.21]}, "height_over_the_clean_face's_outermost_heavy_atom_ang": 0.0, "doubt": "The atom has a moment, so its measured line is split by the hole's spin, and this is only about the mean of those parts.", "binding_energy_eV": {"r²SCAN": 778.68, "RPBE": 778.62, "PBEsol": 778.67}, "shifts": [{"from": "the substrate's own line", "eV": {"r²SCAN": 0.26, "RPBE": 0.33, "PBEsol": 0.32}, "initial-state_part_in_r²SCAN_eV": 0.13, "final-state_part_in_r²SCAN_eV": 0.13}], "in_r²SCAN": {"bader_charge_without_and_with_the_hole_e": [-0.22, -0.28], "moment_without_and_with_the_hole_muB": [1.31, 0.24], "correction_for_the_hole's_images_already_included_eV": 0.0}}], "agreement_of_the_functionals": {"shifts_whose_sign_they_agree_on": 5, "shifts_whose_sign_they_disagree_on": 0, "other_shifts_within_0.1_eV_of_zero_in_one_or_more": 1, "their_mean_span": "0.23 eV, or 14% of the shifts' mean size"}, "clean_face's_top_atoms'_binding_energies_in_r²SCAN_eV": ["Co bonded to 9 Co, 0.0 Å deep: 778.28", "Co bonded to 12 Co, 1.9 Å deep: 778.47"], "structure": {"about": "In Å, with z along the outward normal. The atoms with lines are numbered, and the rest of the species and the slab's nearest atoms follow.", "cell_ang": [[9.853, 0.0, 0.0], [-4.927, 8.533, 0.0], [0.0, 0.0, 19.0]], "atoms": ["Mo1 0.00 0.00 0.00", "Cl2 1.85 4.71 0.10", "Cl3 -1.97 0.80 0.88", "Co4 1.91 -1.00 -1.75", "Co5 -5.49 3.31 -1.79", "Co6 -0.61 -1.06 -1.84", "Cl -5.48 1.87 0.06", "Cl -1.88 4.10 0.06", "Cl 1.92 -1.00 0.80", "Co 0.65 1.18 -1.81", "Co -1.81 5.45 -1.81", "Co -4.28 1.12 -1.79", "Co 1.84 3.29 -1.77", "Co 0.66 5.44 -1.79", "Co 3.10 5.41 -1.74", "Co -3.07 3.30 -1.80", "Co -6.80 1.15 -1.77", "Co -0.58 3.24 -1.73", "Co 0.61 -3.10 -1.88", "Co -4.28 3.98 -3.75", "Co -0.60 -2.43 -3.81", "Co -6.75 3.99 -3.71", "Co -1.81 -0.25 -3.76", "Co 0.66 -0.28 -3.74", "Co -5.52 1.86 -3.73", "Co 3.09 -0.26 -3.74", "Co 1.88 -2.40 -3.75", "Co 4.35 -1.00 -1.89", "Co -3.06 -0.96 -1.87", "Co -1.84 1.11 -1.73", "Co -3.05 -2.41 -3.74", "Co -3.05 1.86 -3.71", "Co 4.34 -2.41 -3.76"]}, "run_times": ["the ground state of a slab in VASP, in PBEsol and then RPBE and then r²SCAN (70 atoms): 4,991 s on 16 vCPUs (AMD EPYC).", "a core hole of a slab in VASP, in PBEsol and then RPBE and then r²SCAN, 6 runs (70 atoms): 3,680 to 8,761 s each on 16 vCPUs (AMD EPYC, Intel Xeon)."]}